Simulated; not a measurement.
{"formula": "Ta12NbO33", "space_group": "C2", "property": "surface energy and work function", "of": {"face": "(2 0 -1)", "terminations": ["O, with Ta (out of TaO) at 0.54 Å, O at 0.90 Å, O at 1.04 Å, Ta at 1.56 Å and O at 1.97 Å beneath it as cut", "O, with O (out of TaO) at 1.16 Å, O at 1.31 Å, Nb at 1.51 Å and TaO at 1.86 Å beneath it as cut"]}, "method": {"name": "r²SCAN on a slab", "program": "dft", "known_error": "In our r²SCAN tests on four faces of Fe and Ni, work functions were 0.25 to 1.0 eV too low, and Fe's mean surface energy matched measurement; other magnets' are untested."}, "notes": ["The slab was started in the crystal's magnetic order, and no other was tried at the face.", "The surface stress is rough: in our test on one face of a metal, it went from 0.8 to 1.9 N/m with the mesh and the thickness.", "The cut isn't flat, but goes round some atoms.", "The cut breaks 14.0 Ta–O (2.01 to 2.28 Å) bonds per nm², for the two new faces together.", "The slab's two sides differ, so its energy and stress are their means, and any pair of numbers is in the order of the terminations.", "The slab is bare and stoichiometric. A learned potential (PET-OMat) chose its cut and starting positions, from which r²SCAN relaxed it, with its middle held. A reconstruction may have been missed, and no other thickness was tried.", "The values leave out spin–orbit coupling.", "The remaining notes are on the crystal's structure and ground state.", "Without a U, r²SCAN can turn an insulating oxide or halide with moments into a metal.", "r²SCAN can give a metal moments that are too large, or that the real one lacks, and can choose the wrong order."], "caution": "Some of these results are doubtful; see the notes after them.", "values": {"mean_surface_energy_J_per_m2": 1.2, "work_function_eV": [3.06, 6.86], "mean_tensile_surface_stress_averaged_over_directions_N_per_m": 3.3, "outer_atoms_move_out_from_slab_middle_A": [{"O": 0.0}, {"O": -0.6}]}, "structure": {"cell": {"a": 22.361, "b": 3.836, "c": 17.788, "beta": 123.51}, "sites": [["Ta", "4c", 0.0377, 0.0048, 0.2887], ["Ta", "4c", 0.0846, 1, 0.6229], ["Ta", "4c", 0.1287, 0.5086, 0.2269], ["Ta", "4c", 0.1302, 0.9904, 0.9553], ["Ta", "4c", 0.2046, 1.0023, 0.5312], ["Ta", "4c", 0.2489, 0.4944, 0.134], ["Nb", "2a", 0, 0.2505, 0], ["O", "2b", 0, -0.0005, 0.5], ["O", "4c", 0.0235, 1.0029, 0.6729], ["O", "4c", 0.036, 0.5078, 0.1038], ["O", "4c", 0.0478, -0.001, 0.8423], ["O", "4c", 0.0516, 0.5043, 0.2727], ["O", "4c", 0.075, 0.9915, 0.0142], ["O", "4c", 0.083, 0.5001, 0.621], ["O", "4c", 0.108, 0.0061, 0.234], ["O", "4c", 0.1235, 0.0033, 0.4061], ["O", "4c", 0.1485, 1.0012, 0.5772], ["O", "4c", 0.151, 0.4931, 0.9913], ["O", "4c", 0.1723, 0.9967, 0.7493], ["O", "4c", 0.1821, 0.4998, 0.1771], ["O", "4c", 0.1957, 0.9954, 0.9185], ["O", "4c", 0.2061, 0.5041, 0.3491], ["O", "4c", 0.2221, 0.5027, 0.5198], ["O", "4c", 0.2254, 0.9948, 0.1025]], "relaxed_in": "r²SCAN", "starting_structure": "a guess, made by putting other elements into another crystal's structure, and relaxing or resizing it with learned potentials", "slab": {"atoms": 46, "thickness_A": 11.1, "surface_cell": {"a": 3.84, "b": 15.02, "gamma": 82.7}}}, "ground_state": {"method": "r²SCAN", "program": "dft", "energy_above_hull_meV_per_atom": 25, "magnetic_order": "ferromagnetic", "kind_of_order_is_decided_in_this_method": false}, "notes_on_the_results": {"notes": ["Relaxing moves O atoms by up to 1.5 Å, so the values are of a face that has rearranged, and may no longer end as it was cut.", "The slab has a gap of 0.11 eV, at whose middle the Fermi level is taken.", "The remaining notes are on the crystal's structure and ground state.", "The magnetic order is undecided, since the lowest states are too close to rank with confidence.", "The ground state's Fermi level lies about 0.4 eV below a gap of about 2.8 eV, with 1 hole between them for every 46 atoms. A functional without exact exchange, or a high symmetry, can spread out a carrier that the real crystal traps."]}, "run_times": {"this_property": ["The learned potential PET-OMat, first guess at the structure, which DFT may not use (46 atoms): 20 s on 4 vCPUs (AMD EPYC).", "The learned potential PET-OMat, screening and relaxations of candidate slabs, 4 runs: from 6.2 min (at most 96 atoms, 1 face) to 10 min (at most 175 atoms, 7 faces) on 16 vCPUs (AMD EPYC), summing to 30 min.", "r²SCAN relaxation in a fixed cell, 2 runs (138 atoms, 12 k-points, spin-polarised, cell with vacuum): 17 min (13 steps) and 17 min (12 steps) on 32 vCPUs (AMD EPYC).", "r²SCAN relaxation in a fixed cell, 2 runs (46 atoms, spin-polarised, cell with vacuum): 7.6 min (40 k-points, 9 steps) and 7.7 min (30 k-points, 11 steps) on 16 vCPUs (AMD EPYC).", "r²SCAN single point, 7 runs (spin-polarised): from 7.4 min (46 atoms, 75 k-points, cell with vacuum) to 23 min (138 atoms, 20 k-points, cell with vacuum) on 16 vCPUs (AMD EPYC), summing to 85 min.", "r²SCAN single point with band energies (46 atoms, 60 k-points, bands at 26 k-points, spin-polarised, cell with vacuum): 10 min on 16 vCPUs (AMD EPYC).", "Together these used 56 vCPU-hours.", "These runs were for 4 cuts of its faces together."]}}